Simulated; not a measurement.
{"step": "H in the O vacancy + H on a nearby anion → the vacancy + H₂, in a cell of charge +2", "site": "a vacancy of O", "place": "5.2 Å into the amorphous Al₂O₃ from interface 1, the upper As-terminated (001) face of In₀.₅Ga₀.₅As under Al₂O₃", "stack": "Al₂O₃ on As-terminated In₀.₅Ga₀.₅As(001)", "series": ["the reactions of one O vacancy (at O140, a vacancy of O) in a stack of Al₂O₃ on As-terminated In₀.₅Ga₀.₅As(001), by the reagent", "the step H in the O vacancy + H on a nearby anion → the vacancy + H₂, in a cell of charge +2, at the O vacancy of amorphous Al₂O₃ in a stack of Al₂O₃ on As-terminated In₀.₅Ga₀.₅As(001), by its depth at interface 1, the upper As-terminated (001) face of In₀.₅Ga₀.₅As under Al₂O₃"], "model": "The clean cell has 247 atoms and is 11.8 × 11.7 Å in the plane. It repeats 20 Å of In₀.₅Ga₀.₅As and 12 Å of amorphous Al₂O₃, with no vacuum. The cell is a periodic stack of 20 Å of In₀.₅Ga₀.₅As(001), at its own r²SCAN lattice in the plane, and 12 Å of amorphous Al₂O₃, of about 3.2 g/cm³. The alloy is ordered, with In and Ga in alternate planes that are normal to the interface. The channel's two faces have 13 As–Al and 4 As–H bonds, and 4 As–As between their own atoms. The film has just enough oxygen to close every shell. The learned potentials NEP89 and PET-MAD melted the film and cooled it over about 110 ps, with restraints that kept the faces' chosen bonds, the layers and a small dipole, and kept it from crystallising. It was chosen from several such quenches for a clean gap and a weak field in the channel, in r²SCAN. r²SCAN made and undid 12 defects in it, to let it settle, and relaxed its atoms and its period. A real interface has many local structures, and this is only one model. Its faces' As was allowed to bond to the film's metal but not to O, which sets a large dipole. Seven As atoms there are threefold. In HSE06 the film's bands, and probably its defects' levels with them, lie 1.7 eV lower against the channel than on a cation-terminated (001) face, and the barrier for electrons is 1.1 eV in place of 2.8. Measured barriers are nearer the latter.", "method": "Plane-wave PAW DFT in our DFT code, with waves that fade out about a cutoff of 510 eV and end at 561, the one k-point (¼, ¼, ¼) and 0.01 eV of Gaussian smearing. A model of springs sketched routes for this step, with its possible partners and the sides from which they meet. PET-MAD and another learned potential followed those, and proposed 5 routes. The meta-GGA r²SCAN took a single point at each one's top, and relaxed the ends of each, with all atoms free in a fixed lattice. It ran a climbing-image nudged elastic band of five inner images on 3 of them, and the one with about the lowest top is given, with a preference for the named bonds and for low ends. The screened hybrid HSE06 then relaxed that route's ends and band again. The values in the double range-separated hybrid HISS are single points on HSE06's structures. A charge's periodic images are removed by this study's own solution of Komsa and Pasquarello's model for layered dielectrics. A band edge is the bulk's in the same functional, lined up by the potential in its layer. Every functional's start, top and end were solved with a search for lower electronic states. This is one step at one site of one model, and another mechanism can be lower. The energies have no vibrations, tunnelling or temperature.", "known_errors": "Against 10 measured activation energies of H₂'s reaction with dangling bonds and of the H's loss, with zero-point terms, HSE06 was 0.35 eV off on average (16% of their size). That missed our marks, but beat predicting no change between like cases. The others' mean misses were: HISS 0.36 eV (17%), r²SCAN 0.39 eV (18%). At the Si and Ge of a channel, its barriers counted from H₂ in the gas were on average 0.33 eV too low (21%), and its energies to free an H atom 0.48 eV too high (18%). Some of the measured barriers count from H₂ dissolved in the oxide, which could move that first error by 0.1 eV (6%) either way. Those are all in Si, SiGe, SiC or SiO₂, and no other material's, passivant's or step's energy was checked. In 162 cases drawn at random, a wider search from another seed found a top over 0.1 eV lower in r²SCAN for 11, by up to 1.05 eV (65% of its barrier). In 124 cases, VASP's r²SCAN barrier on the same structures differed by 0.01 eV on average (0.9%).", "notes": ["In HSE06 and r²SCAN the step between the relaxed ends differs from its name, as As4–As20 also forms.", "In HSE06 and r²SCAN the program warned that an end may lie above its minimum, which would make the barrier from it too low.", "In HSE06 and r²SCAN an atom over 5 Å away moves by over 0.4 Å between the ends, so the energies may include a change in the stack itself.", "In HSE06 the path from the end has to climb at least 0.96 eV out of a well past the top, which is more than its barrier. So no rate is given that way.", "In HSE06 the path passes a well of at least 0.96 eV, so it is more than one step, and only one of its tops was climbed.", "In HSE06 the path dips at least 0.51 eV under its start on that side of the top, so the barrier from that dip is higher.", "In r²SCAN the path from the end has to climb at least 1.03 eV out of a well past the top, which is more than its barrier. So no rate is given that way.", "In r²SCAN the path passes a well of at least 1.03 eV, so it is more than one step, and only one of its tops was climbed.", "In r²SCAN the path dips at least 0.59 eV under its start on that side of the top, so the barrier from that dip is higher.", "In r²SCAN another route's start, with the reactants placed otherwise, lies 0.16 eV under this one's, so the barrier from there is that much higher.", "In HSE06, HISS and r²SCAN the start has spin or a change of bonds elsewhere in the stack. Its energy then depends on this thin cell, so no barrier or reaction energy uses it.", "In HSE06 and HISS the top has an electron in the stack's own bands, or on atoms further from the site. Its energy then may depend on this thin cell, so no barrier or reaction energy uses it.", "In HSE06, HISS and r²SCAN the end has spin or a change of bonds elsewhere in the stack. Its energy then depends on this thin cell, so no barrier or reaction energy uses it.", "In r²SCAN the top has spin or a change of bonds elsewhere in the stack. Its energy then depends on this thin cell, so no barrier or reaction energy uses it."], "conventions": "The reaction energy is the end's less the start's. Each is this route's own local minimum, with the reactants or the products side by side, and their lowest form can lie well under it. Atoms keep their numbers in the clean stack, but for added ones and the site's own H, which follow those, and z runs across the layers. Each near atom is given in one periodic image, so a bond may cross the cell's edge. An IAO charge is an atom's charge in our DFT code's intrinsic atomic orbitals. This thin cell's gap is wider than the bulk's, so it can hold a carrier on atoms that it would leave in a thick layer.", "bonds_in_HSE06": {"broken": ["As6–Al118", "As20–In31", "Al150–H248", "Al155–O164", "Al185–H248", "O206–Al234", "O224–H249"], "formed": ["As4–As20", "Al111–O227", "Al118–O231", "O137–Al138", "O224–Al240", "H248–H249"]}, "paths": {"HSE06": {"note": "These energies are of the electronic state that the band followed. With the atoms unmoved, the search for lower states lowered the top by 0.28 eV. Only the start, top and end were searched.", "distance_along_it_angstrom": [0.0, 1.99, 4.13, 5.83, 7.57, 9.59, 11.79], "uncorrected_energy_eV": [0.0, 0.45, 0.07, -0.51, -0.05, 2.36, 2.07], "lengths_angstrom": {"As4–As20": [3.48, 3.46, 3.42, 3.44, 3.41, 2.7, 2.54], "As6–Al118": [2.39, 2.42, 3.3, 3.57, 3.39, 3.35, 3.17], "As20–In31": [2.61, 2.6, 2.61, 2.61, 2.61, 3.0, 3.57], "Al111–O227": [2.49, 2.35, 1.95, 1.93, 1.93, 1.94, 1.95], "Al118–O231": [3.17, 3.08, 1.99, 2.04, 2.02, 2.02, 1.9], "O137–Al138": [2.64, 2.65, 2.6, 2.59, 2.58, 2.56, 2.09], "Al150–H248": [1.85, 2.82, 3.31, 3.29, 3.21, 3.31, 3.61], "Al155–O164": [2.07, 2.03, 2.09, 1.99, 2.56, 2.92, 3.01], "Al185–H248": [1.72, 2.48, 2.79, 2.72, 3.1, 3.14, 3.23], "O206–Al234": [1.77, 1.78, 1.78, 1.78, 1.77, 1.8, 3.06], "O224–Al240": [2.75, 2.02, 1.82, 1.81, 1.81, 1.79, 1.89], "O224–H249": [0.96, 2.02, 2.41, 2.37, 2.7, 2.71, 2.99], "Al234–H248": [2.99, 2.57, 2.93, 3.34, 3.73, 3.7, 2.97], "H248–H249": [2.1, 0.75, 0.74, 0.74, 0.74, 0.76, 0.75]}}, "r²SCAN": {"distance_along_it_angstrom": [0.0, 1.79, 4.5, 6.75, 9.48, 11.31, 12.97], "uncorrected_energy_eV": [0.0, 0.44, 0.04, -0.59, 0.31, 2.17, 1.92], "lengths_angstrom": {"As4–As20": [3.5, 3.48, 3.43, 3.46, 3.3, 2.56, 2.57], "As6–Al118": [2.39, 2.42, 3.28, 3.58, 3.27, 3.38, 3.15], "As20–In31": [2.61, 2.61, 2.61, 2.61, 2.6, 3.49, 3.41], "Al111–O227": [2.35, 2.3, 1.95, 1.93, 1.98, 1.99, 1.96], "Al118–O231": [3.1, 3.06, 1.98, 2.03, 1.98, 1.94, 1.9], "O137–Al138": [2.69, 2.69, 2.62, 2.64, 2.6, 2.6, 2.18], "Al150–H248": [1.86, 2.7, 3.23, 3.21, 3.36, 3.31, 3.59], "Al155–O164": [2.07, 2.04, 2.75, 2.0, 2.8, 2.37, 3.0], "Al185–H248": [1.72, 2.36, 2.95, 2.71, 3.33, 3.12, 3.2], "O206–Al234": [1.77, 1.78, 1.78, 1.78, 1.78, 1.93, 3.07], "O224–Al240": [2.76, 2.09, 1.82, 1.81, 1.84, 1.83, 1.89], "O224–H249": [0.96, 1.94, 2.8, 2.43, 2.62, 2.8, 3.01], "Al234–H248": [2.99, 2.56, 2.98, 3.45, 3.71, 3.48, 2.96], "H248–H249": [2.1, 0.76, 0.74, 0.74, 0.74, 0.76, 0.75]}}}, "hydrogen's_vibrations_in_r²SCAN": {"moving_atoms_with_all_others_held": ["H248", "H249"], "harmonic_modes_per_cm": {"start": [477, 790, 931, 1280, 1534, 3684], "top": [384, 451, 535, 660, 711, 4049], "end": [363, 522, 555, 629, 697, 4101]}, "note": "The top's unstable mode needs atoms that are held here, so it isn't among these, and the top's zero-point term keeps a mode too many.", "zero_point_energy_to_add_eV": {"barrier": {"H": -0.118, "D": -0.084}, "reverse_barrier": {"H": -0.005, "D": -0.003}, "reaction_energy": {"H": -0.113, "D": -0.08}}}, "electrons_in_HSE06": {"gap of In₀.₅Ga₀.₅As, eV": 0.52, "start": {"iao_charges": {"H248": -0.28, "H249": 0.38, "Al234": 1.34, "Al185": 1.24, "Al150": 1.27, "O224": -0.76}}, "top": {"iao_charges": {"H248": 0.04, "H249": -0.01, "Al234": 1.36, "Al185": 1.06, "Al150": 1.18, "O224": -0.88}, "hirshfeld_spins": {"Al185": -0.3, "As4": 0.22, "Al150": -0.2, "As20": 0.19}}, "end": {"iao_charges": {"H248": 0.05, "H249": -0.02, "Al234": 0.94, "Al185": 1.04, "Al150": 1.2, "O224": -0.88}}}, "ends_in_HSE06": {"start": [{"atom": "H248", "bonds_angstrom": {"Al185": 1.721, "Al150": 1.85}, "bond_angles_degrees": [97.6]}, {"atom": "H249", "bonds_angstrom": {"O224": 0.957}}, {"atom": "Al234", "bonds_angstrom": {"O183": 1.768, "O206": 1.771, "O237": 1.778, "O211": 1.796}, "bond_angles_degrees": [88.9, 98.6, 102.3, 117.0, 118.2, 131.4]}, {"atom": "Al185", "bonds_angstrom": {"H248": 1.721, "O229": 1.77, "O217": 1.799, "O170": 1.823, "O228": 1.852}}, {"atom": "Al150", "bonds_angstrom": {"O228": 1.781, "O134": 1.784, "O224": 1.804, "H248": 1.85, "O195": 1.867}}, {"atom": "O224", "bonds_angstrom": {"H249": 0.957, "Al150": 1.804, "Al124": 1.959}, "bond_angles_degrees": [108.0, 111.8, 138.3]}], "end": [{"atom": "H248", "bonds_angstrom": {"H249": 0.754}}, {"atom": "H249", "bonds_angstrom": {"H248": 0.754}}, {"atom": "Al234", "bonds_angstrom": {"O237": 1.794, "O183": 1.833, "O211": 1.841}, "bond_angles_degrees": [85.5, 108.4, 125.9]}, {"atom": "Al185", "bonds_angstrom": {"O229": 1.805, "O217": 1.852, "O228": 1.874, "O170": 1.902}, "bond_angles_degrees": [85.5, 86.5, 87.0, 90.3, 122.0, 168.7]}, {"atom": "Al150", "bonds_angstrom": {"O224": 1.783, "O134": 1.795, "O228": 1.802, "O195": 1.89}, "bond_angles_degrees": [86.8, 95.9, 96.2, 100.8, 123.4, 134.7]}, {"atom": "O224", "bonds_angstrom": {"Al150": 1.783, "Al124": 1.872, "Al240": 1.888}, "bond_angles_degrees": [95.9, 127.4, 134.2]}]}, "near_atoms_in_HSE06_angstrom": {"start": {"H249": [1.16, -0.38, 1.08], "H248": [1.67, -0.82, -0.91], "Al185": [1.3, -0.17, -2.45], "O224": [1.76, 0.36, 1.15], "Al150": [2.79, 0.53, -0.32], "O209": [-2.08, -1.18, 1.32], "O217": [-0.15, 0.83, -2.85], "O174": [-0.26, 2.64, -0.81], "O228": [2.07, 1.35, -1.73], "O164": [-2.65, 1.34, -0.08], "Al192": [-2.85, -0.39, -0.01], "O136": [-0.6, 1.03, 2.72], "O211": [-0.17, -2.98, -0.22], "Al234": [0.89, -2.77, 1.22], "Al173": [-1.14, -0.68, 2.68], "Al124": [1.19, 1.46, 2.67], "O183": [0.43, -1.57, 2.44], "O244": [1.52, 2.74, 1.39], "Al190": [0.76, 2.36, -2.33], "Al196": [0.05, 3.39, 0.75], "O229": [0.59, -1.69, -3.02], "Al230": [0.4, -3.07, -1.96], "O237": [2.58, -2.22, 1.37], "Al240": [2.28, -1.46, 3.15], "Al155": [-1.95, 2.76, -1.41], "O134": [3.86, 1.83, 0.26], "O170": [2.84, -0.55, -3.34], "O195": [4.29, -0.34, -1.01], "O131": [2.15, 0.31, 3.69], "O215": [2.18, -3.31, -2.11], "O137": [-4.57, -1.0, -0.44], "Al200": [2.34, -2.27, -3.6], "O206": [1.11, -4.44, 1.78], "Al118": [-0.84, -2.58, 5.23], "Al119": [4.37, 0.22, -2.75], "Al129": [3.83, -3.45, 1.16], "O231": [2.09, -3.02, 4.1], "Al111": [-3.49, -1.02, 4.57], "Al245": [1.22, -4.49, 3.62], "Al138": [-5.02, -3.45, 0.45], "O227": [-3.19, -3.46, 4.22], "As6": [-1.48, -3.57, 7.31], "As4": [3.01, 0.74, 7.17], "As20": [3.85, -1.29, 9.87], "In31": [5.38, -2.78, 11.36]}, "top, those over 0.1 Å from the start": {"H249": [0.0, 0.0, 0.0], "H248": [-0.55, 0.47, 0.23], "Al185": [1.27, -0.24, -2.23], "O224": [2.2, 0.26, 1.55], "Al150": [2.74, 0.45, -0.16], "O209": [-2.11, -1.4, 1.39], "O174": [-0.33, 2.76, -0.92], "O228": [2.07, 1.36, -1.6], "O164": [-2.71, 1.13, 0.33], "Al192": [-2.91, -0.53, 0.1], "Al173": [-1.61, -0.39, 2.74], "O183": [0.59, -1.72, 2.7], "O244": [1.44, 2.63, 1.29], "Al230": [0.44, -3.01, -1.85], "O237": [2.59, -2.3, 1.29], "Al240": [2.36, -1.08, 2.73], "Al155": [-1.9, 3.12, -1.65], "O131": [2.02, 0.32, 3.96], "O137": [-4.63, -1.09, -0.36], "Al118": [0.12, -2.34, 4.4], "O231": [1.93, -3.23, 4.3], "Al111": [-3.31, -1.36, 4.5], "Al245": [1.24, -4.69, 3.58], "O227": [-3.31, -3.28, 4.19], "As6": [-1.56, -3.71, 6.96], "As4": [3.32, 0.88, 7.52], "As20": [3.56, -1.02, 9.42], "In31": [5.41, -2.62, 11.17]}, "end, those over 0.1 Å from the start": {"H249": [-0.17, 0.22, 0.04], "H248": [-0.8, 0.6, 0.22], "Al185": [1.23, -0.35, -2.1], "O224": [2.34, 0.29, 1.66], "Al150": [2.8, 0.52, -0.04], "O209": [-2.1, -1.54, 1.34], "O217": [-0.18, 0.69, -2.69], "O174": [-0.35, 2.72, -0.91], "O228": [2.0, 1.24, -1.48], "O164": [-2.8, 1.02, 0.35], "Al192": [-3.04, -0.65, 0.17], "O211": [-0.18, -2.86, -0.31], "Al234": [1.03, -1.73, 0.48], "Al173": [-1.12, -0.64, 2.53], "O183": [0.46, -1.37, 2.19], "O244": [1.46, 2.59, 1.28], "Al190": [0.78, 2.22, -2.28], "O237": [2.58, -2.21, 1.25], "Al240": [2.26, -1.21, 2.82], "Al155": [-1.9, 3.09, -1.64], "O170": [2.81, -0.6, -3.14], "O195": [4.25, -0.38, -0.86], "O131": [1.93, 0.29, 4.04], "O137": [-4.74, -1.35, -0.12], "O206": [1.18, -4.54, 1.66], "Al118": [0.05, -2.39, 4.64], "Al119": [4.34, 0.17, -2.59], "Al129": [3.64, -3.56, 1.19], "O231": [1.8, -2.82, 4.04], "Al111": [-3.26, -1.27, 4.39], "Al245": [1.26, -4.53, 3.37], "Al138": [-5.04, -3.34, 0.44], "O227": [-3.25, -3.21, 4.14], "As6": [-1.6, -3.7, 7.01], "As4": [3.37, 0.99, 7.51], "As20": [3.51, -0.86, 9.25], "In31": [5.61, -2.8, 11.4]}}, "other_routes_in_r²SCAN": ["Its top lies 0.24 eV over the given one's, and in it As4–As20 also forms.", "Its top lies 0.24 eV over the given one's, and in it As4–As20 also forms."], "run_times": ["r²SCAN relaxation in our DFT code (247 atoms): 162 s on 16 vCPUs (AMD EPYC).", "r²SCAN single point with a search for lower states in our DFT code, 4 runs (247 to 248 atoms): 108 to 254 s each on 32 vCPUs (AMD EPYC).", "sketches of the reaction's routes from a model of springs: 5 s on 2 vCPUs (AMD EPYC).", "searches for saddles and their ends with a learned potential, and not DFT (248 atoms): 156 s on one shared H100.", "r²SCAN single point in our DFT code, 5 runs (248 atoms): 82 to 191 s each on 16 vCPUs (AMD EPYC, Intel Xeon).", "r²SCAN relaxation of a reaction's end in our DFT code, 11 runs (248 atoms): 247 to 1,204 s each on 16 vCPUs (AMD EPYC, AMD EPYC 9755, Intel Xeon).", "search of the reaction's routes with the learned potential PET-MAD (248 atoms): 703 s on 16 vCPUs (AMD EPYC).", "r²SCAN elastic band in our DFT code, 3 runs (248 atoms): 1,616 to 3,032 s each on 32 vCPUs (AMD EPYC).", "r²SCAN relaxation of a reaction's end in our DFT code (248 atoms): 14 s on one H100.", "HSE06 relaxation in our DFT code (247 atoms): 280 s on 32 vCPUs (AMD EPYC).", "HSE06 single point with a search for lower states in our DFT code (247 atoms): 54 s on one H200.", "HSE06 relaxation of a reaction's end in our DFT code, 2 runs (248 atoms): 411 to 831 s each on 32 vCPUs (AMD EPYC, Intel Xeon).", "HSE06 elastic band in our DFT code (248 atoms): 741 s on one H100.", "HSE06 single point with a search for lower states in our DFT code, 3 runs (248 atoms): 54 to 183 s each on one H100.", "HISS single point with a search for lower states in our DFT code, 3 runs (248 atoms): 73 to 162 s each on one H100.", "HISS single point with a search for lower states in our DFT code (247 atoms): 81 s on one H200.", "r²SCAN displacements of hydrogen in our DFT code, 3 runs (248 atoms): 568 to 1,001 s each on 16 vCPUs (AMD EPYC, Intel Xeon)."]}